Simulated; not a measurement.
{"formula": "MnAu2Zn3", "space_group": "Cmmm", "property": "plasma frequency and Fermi velocity", "method": {"name": "r²SCAN", "program": "The DFT code and BoltzTraP2 26.3.1", "known_error": "In our tests on 28 metals, its plasma frequencies missed the measured ones by 13% in the median and were mostly too high, most of all in the magnets Fe and FeSn, at 1.7 and 2.6 times the measured."}, "notes": ["BoltzTraP2 interpolated the bands from 485 irreducible k-points. The sums over the Fermi surface are at 300 K, without spin–orbit coupling. The plasma frequency is Drude's, unscreened. All electrons are taken to have one mean free path λ, which isn't calculated. Correlations that make electrons heavier are left out.", "These are the figures of the magnetic order that is given, and can change much with that order.", "The remaining notes are on the crystal's structure and ground state.", "r²SCAN can give a metal moments that are too large, or that the real one lacks, and can choose the wrong order."], "structure": {"cell": {"a": 3.928, "b": 11.969, "c": 3.877}, "sites": [["Mn", "2a", 0, 0, 0], ["Au", "4i", 0, 0.3388, 0], ["Zn", "2c", 0.5, 0, 0.5], ["Zn", "4j", 0, 0.1651, 0.5]], "relaxed_in": "r²SCAN", "starting_structure": "a calculated one from the Alexandria database"}, "values": {"plasma_frequency_eV": 4.33, "rms_fermi_velocity_1e5_m_per_s": 6.19, "resistivity_times_mean_free_path_1e-16_ohm_m2": 17.4, "lowest_plasma_frequency_eV": 3.93, "highest_plasma_frequency_eV": 4.92, "resistivity_times_mean_free_path_along_best_axis_1e-16_ohm_m2": 14.8, "resistivity_times_mean_free_path_along_worst_axis_1e-16_ohm_m2": 19.2}, "ground_state": {"method": "r²SCAN", "program": "dft", "energy_above_hull_meV_per_atom": 25, "magnetic_order": "antiferromagnetic"}, "notes_on_the_results": {"notes": ["The plasma frequency is 4.92 eV along a, 4.09 along b and 3.93 along c, with a root mean square of 4.33. On their own k-mesh, these sums have 0.29 states per eV and atom at the Fermi level.", "The resistivity times λ is 14.8 × 10⁻¹⁶ Ω m² along a, 19.0 along c and 19.2 along b, with a harmonic mean of 17.4."]}, "run_times": {"this_property": ["r²SCAN single point with band energies, 5 runs (12 atoms, 540 k-points, spin-polarised): from 13 s (bands at 76 k-points) to 53 s (bands at 485 k-points) on 16 vCPUs (AMD EPYC), summing to 2.9 min.", "BoltzTraP2, band interpolation and Boltzmann transport, 3 runs (12 atoms, 12 bands): from 9 s (76 irreducible k-points) to 15 s (192 irreducible k-points) on 4 vCPUs (AMD EPYC), summing to 37 s.", "Together these used 49 vCPU-minutes."]}}